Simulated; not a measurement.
{"formula": "PrMg12", "space_group": "I4/mmm", "property": "electric field gradients and quadrupole couplings", "method": {"name": "r²SCAN", "program": "our DFT code", "known_error": "In our tests on 74 crystals, 83 quadrupole couplings of various elements lay typically 10% from the measured ones, and within 25% four times in five, though small ones can be far off."}, "notes": ["The gradients are for atoms at rest. Vzz is the tensor's principal value of largest size. A coupling is the size of eQVzz/h, for the isotope's tabulated quadrupole moment Q (Stone, IAEA, INDC(NDS)-0833, 2021). A site's number counts its element's sites in the structure's order.", "In our tests on five metals of lanthanides with 4f in the core, each relaxed in both codes, our DFT code's and VASP's gradients at atoms other than the lanthanide and Pt differed by up to a quarter, and small ones and their asymmetries by more.", "Any hyperfine field from the 4f moments of Pr is left out.", "The remaining notes are on the crystal's structure and ground state.", "Pr is calculated as trivalent, with its 4f electrons held in the core, so their moment and levels are left out. Its PAW file is pslibrary's, regenerated with an added f projector that was set by agreement with VASP."], "caution": "Some of these results are doubtful; see the notes after them.", "structure": {"cell": {"a": 10.28, "c": 5.896}, "sites": [["Pr", "2a", 0, 0, 0], ["Mg", "8f", 0.25, 0.25, 0.25], ["Mg", "8i", 0.352, 0, 0], ["Mg", "8j", 0.2867, 0.5, 0]], "relaxed_in": "r²SCAN", "starting_structure": "a measured one from the Crystallography Open Database"}, "values": {"sites": {"Pr": {"Vzz_1e21_V_per_m2": null}, "Mg1": {"Vzz_1e21_V_per_m2": 0.54, "asymmetry": 0.66, "Vzz_axis": "at right angles to c", "isotope": "25Mg", "quadrupole_coupling_size_MHz": 2.61, "highest_NQR_line_MHz": 0.731}, "Mg2": {"Vzz_1e21_V_per_m2": 0.54, "asymmetry": 0.3, "Vzz_axis": "along c", "isotope": "25Mg", "quadrupole_coupling_size_MHz": 2.6, "highest_NQR_line_MHz": 0.766}, "Mg3": {"Vzz_1e21_V_per_m2": 0.54, "asymmetry": 0.57, "Vzz_axis": "at right angles to c", "isotope": "25Mg", "quadrupole_coupling_size_MHz": 2.61, "highest_NQR_line_MHz": 0.741}}}, "ground_state": {"method": "r²SCAN", "program": "our DFT code", "energy_above_hull_meV_per_atom": 0, "magnetic_order_without_4f_moments": "none"}, "notes_on_the_results": {"notes": ["In 10²¹ V/m², Vzz comes out as +0.55 (asymmetry 0.00) at Pr. That isn't given as a value, since the 4f electrons are frozen as a round shell, which leaves out their own gradient.", "At Mg1, a coarser mesh of k-points changes the gradient by 11%."]}, "run_times": {"this_property": ["Our DFT code, r²SCAN single point with electric field gradients (13 atoms, 768 k-points): 11 s on 16 vCPUs (AMD EPYC).", "Our DFT code, r²SCAN single point with electric field gradients (13 atoms, 320 k-points): 16 s on 4 vCPUs (AMD EPYC).", "Together these used 4.0 vCPU-minutes."]}}